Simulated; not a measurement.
{"material": "amorphous SiO₂/largely crystalline HfO₂ with an oxide layer of 75% V and 25% W", "family": "dipole layers between amorphous silica and largely crystalline hafnia", "design": {"dopant": "W", "codopant": "V", "share": 75}, "added_cations_1e14_per_cm2": {"V": 5.44, "W": 1.81}, "method": "Learned potentials made this structure. NEP89 quenched the two films, and PET-MAD relaxed them, and then, with every mass set to 25 u, melted the middle of the stack at 5000 K, held it at 3200 K for 4.5 ps, cooled it to 1400 K in 9 ps and then to 100 K, and relaxed it. r²SCAN at 500 eV (PAW, Γ point, dipole correction) then relaxed it for up to 12 steps, towards 0.12 eV/Å. Atoms tagged 0 stayed where the potentials put them, and those tagged 2 moved as one body. The undoped stacks' and crystalline oxides' values were calculated beforehand in the DFT code, with the same PAW files. A threshold shift is the vacuum step of a blank, which is the same stack with a layer of HfO₂, less this stack's.", "check_against_measurements": "This method missed its check: for six elements, differences between mean shifts were 0.32 V off, where 0.25 was allowed and predicting no change gives 0.44. That supports a large change's direction, and not its size. The other quantities are unchecked. No measured shift was compared for V. No measured shift was compared for W.", "limits": "There is no silicon channel, gate metal or fixed charge, and the layer was put at the interface by hand. The potentials have no explicit long-range electrostatics. PET-MAD's energies favour large dipoles more than r²SCAN's do, so it probably exaggerates differences between layers. The slab's free faces can set its gap. The melt's height is fixed by an assumed volume for each oxide, which the added thickness mostly repeats.", "note": "This is one small glass. Its step scatters from glass to glass by 0.6 to 1.2 V, depending on the layer, so only the mean of many is a prediction. A state's shares are as the DFT code divides it among the atoms, and another division would give other shares.", "zero_of_the_shifts": "The blank only adds HfO₂ to HfO₂, which should shift nothing, yet its vacuum step lies 0.26 ± 0.05 V from that of the stack with no layer, for an unknown cause. So the zero of these shifts is unsure by about that much, and those from the blank were mostly more negative than the measured ones. This layer's mean shift is negative from the blank and positive from the stack with no layer, so the calculation doesn't show which way it moves a threshold.", "threshold_shift_of_all_cells_V": {"mean": -0.19, "standard_error": 0.072, "cells": 119, "mean_from_the_stack_with_no_layer": 0.081}, "r2SCAN": {"vacuum_step_hafnia_less_silica_eV": -2.866, "slab_gap_eV": 1.586, "highest_filled_state_shares": {"O": 0.96, "Si": 0.04, "Hf": 0.0, "W": 0.0, "V": 0.0}, "lowest_empty_state_shares": {"O": 0.26, "Si": 0.0, "Hf": 0.03, "W": 0.0, "V": 0.71}, "threshold_shift_V": 1.811, "largest_force_left_eV_per_angstrom": 0.104, "dopants": {"V": {"effective_coordination_number": 3.86, "oxygen_bond_angstrom": 1.734, "share_of_its_oxygens_on_Si": 0.16, "share_of_its_oxygens_on_Hf": 0.76}, "W": {"effective_coordination_number": 4.36, "oxygen_bond_angstrom": 1.823, "share_of_its_oxygens_on_Si": 0.2, "share_of_its_oxygens_on_Hf": 0.7}}, "Si_O_Si_bridges": 45, "oxygens_on_one_Si": 6, "O_O_bonds": 0}, "structure_from_the_learned_potentials": {"cell_angstrom": [10.5, 10.5, 30.0], "elements": "O Si O O O Si Si Si Si O O Si O O Si O O Si O O O Si O O O O O Si Si Si O O O O O Si O Si O Si O O O Si Si O O O Si Si O O Si O Si O O O O O O Si O O Si O O O O O O Si Hf O O Hf O Hf O Hf O O Hf O Hf O O O O O Hf Hf Hf O O Hf O O O Hf O Hf O Hf O O O O Hf Hf Hf Hf O Hf O O O Hf O O O O O Hf O Hf O O O O Hf O O O O Hf O O O O O Hf O O O O O O O W O O O V O O O O W O O O V V O V O V O V O O O", "tags": "00010110100001111010110111100011010001011100000110011110100001100101011122221121112222111111222122112222111122111222211221212211111221112122221111111111111111111111111111111", "positions_angstrom": [[9.705, 2.914, 5.19], [5.353, 4.503, 6.601], [2.316, 9.972, 5.714], [6.07, 3.726, 10.508], [0.91, 6.389, 7.53], [9.136, 6.19, 11.875], [2.436, 9.904, 11.734], [0.956, 6.766, 5.931], [1.112, 7.476, 11.442], [6.154, 0.969, 7.796], [7.594, 1.298, 5.628], [10.492, 2.656, 8.34], [0.578, 3.699, 7.244], [7.582, 8.833, 9.829], [4.84, 2.734, 10.902], [1.542, 7.257, 9.906], [2.25, 10.097, 10.103], [9.18, 1.547, 5.966], [5.294, 9.922, 9.852], [6.654, 5.392, 6.221], [0.878, 3.65, 11.618], [10.269, 10.074, 11.647], [1.204, 1.643, 8.718], [9.568, 4.906, 17.71], [6.929, 8.893, 14.503], [3.74, 0.028, 12.397], [8.882, 4.591, 11.865], [7.882, 5.614, 7.227], [3.874, 9.891, 6.251], [2.011, 6.292, 8.716], [0.248, 6.3, 12.18], [6.359, 6.322, 9.824], [5.508, 2.968, 6.084], [2.687, 5.647, 12.039], [10.183, 0.298, 5.617], [0.75, 9.684, 6.18], [4.953, 0.424, 5.548], [7.677, 7.267, 9.488], [9.308, 1.839, 7.565], [2.201, 4.402, 11.074], [10.175, 0.177, 10.127], [3.424, 3.408, 11.168], [0.666, 5.363, 5.108], [6.073, 1.426, 6.23], [3.725, 6.947, 6.413], [9.153, 5.271, 6.382], [5.13, 4.514, 8.222], [2.082, 4.861, 9.499], [9.812, 3.411, 11.27], [10.303, 4.247, 5.923], [4.221, 5.457, 5.956], [9.814, 3.293, 9.654], [1.004, 0.095, 9.163], [7.092, 0.565, 11.362], [6.306, 4.766, 9.318], [3.804, 10.355, 7.815], [9.132, 2.138, 11.985], [2.442, 7.147, 5.477], [4.506, 8.368, 6.176], [0.769, 9.697, 7.813], [0.193, 8.203, 5.714], [6.551, 9.63, 10.804], [2.324, 8.322, 12.118], [7.91, 7.113, 7.877], [4.909, 0.551, 8.765], [10.374, 8.515, 11.377], [7.689, 4.542, 8.448], [4.493, 1.832, 9.609], [3.37, 6.848, 8.01], [1.115, 0.141, 12.349], [8.888, 6.633, 10.33], [8.129, 1.007, 12.537], [0.932, 6.579, 24.454], [0.924, 2.576, 22.885], [0.932, 5.102, 23.07], [4.43, 1.325, 24.466], [4.185, 9.012, 19.093], [0.697, 8.195, 20.611], [2.682, 5.428, 24.886], [1.043, 2.562, 20.611], [5.043, 2.567, 14.825], [7.873, 10.01, 19.112], [6.18, 3.988, 23.36], [6.182, 0.176, 24.892], [0.929, 1.321, 24.465], [7.928, 10.355, 23.071], [8.874, 7.598, 19.185], [6.424, 9.052, 21.264], [3.523, 6.231, 20.754], [2.713, 3.663, 21.294], [5.763, 4.363, 15.002], [4.656, 7.95, 20.732], [7.931, 6.577, 24.456], [4.427, 7.825, 22.878], [0.93, 10.357, 23.064], [7.665, 4.5, 17.767], [2.679, 2.618, 24.84], [7.926, 2.578, 22.88], [9.873, 6.526, 21.172], [4.642, 9.958, 16.849], [6.183, 7.868, 24.833], [7.93, 1.326, 24.464], [4.431, 10.353, 23.077], [2.68, 3.986, 23.364], [9.85, 3.728, 21.072], [2.564, 2.205, 13.765], [3.641, 6.183, 17.974], [4.1, 8.248, 16.201], [6.18, 9.24, 23.361], [9.68, 9.242, 23.35], [7.932, 7.094, 20.887], [4.409, 2.566, 20.759], [7.502, 3.392, 15.898], [4.431, 6.572, 24.461], [2.674, 7.87, 24.831], [9.673, 2.622, 24.842], [7.926, 7.828, 22.871], [10.174, 5.325, 19.52], [4.654, 0.962, 19.498], [9.682, 5.433, 24.884], [4.43, 5.101, 23.071], [6.308, 6.438, 14.967], [9.681, 7.873, 24.821], [5.413, 6.884, 16.741], [4.427, 2.574, 22.881], [2.679, 9.239, 23.356], [0.422, 1.864, 18.874], [2.887, 0.249, 17.819], [7.541, 6.638, 17.255], [6.094, 6.797, 20.111], [9.743, 0.392, 18.473], [9.682, 0.178, 24.882], [6.181, 5.426, 24.884], [0.56, 9.61, 19.21], [6.35, 0.791, 16.539], [7.89, 3.006, 20.624], [2.676, 0.176, 24.885], [1.296, 6.654, 19.427], [7.93, 5.105, 23.068], [0.933, 7.827, 22.867], [6.177, 2.619, 24.835], [9.679, 3.99, 23.365], [6.065, 3.683, 21.25], [9.315, 9.1, 21.283], [1.39, 4.185, 19.272], [5.373, 4.867, 12.975], [6.243, 8.705, 17.469], [9.059, 10.203, 12.69], [5.728, 4.846, 16.987], [4.051, 1.409, 13.726], [4.084, 0.185, 15.092], [9.016, 1.171, 16.596], [9.133, 9.078, 17.019], [6.598, 7.702, 13.519], [2.542, 1.166, 20.68], [3.877, 5.335, 14.929], [4.114, 3.879, 19.227], [7.568, 1.343, 14.027], [2.972, 5.305, 19.336], [8.114, 6.887, 12.925], [6.685, 1.167, 20.982], [8.041, 5.066, 19.863], [7.977, 8.244, 17.806], [4.022, 5.829, 13.272], [9.157, 1.136, 20.567], [7.829, 10.438, 20.78], [6.262, 8.618, 12.01], [7.604, 1.599, 15.789], [4.646, 7.366, 13.334], [3.228, 10.497, 19.435], [5.206, 2.07, 12.322], [2.626, 8.961, 21.12], [7.646, 2.732, 18.72]]}, "structure_after_r2SCAN": {"cell_angstrom": [10.5, 10.5, 30.0], "elements": "O Si O O O Si Si Si Si O O Si O O Si O O Si O O O Si O O O O O Si Si Si O O O O O Si O Si O Si O O O Si Si O O O Si Si O O Si O Si O O O O O O Si O O Si O O O O O O Si Hf O O Hf O Hf O Hf O O Hf O Hf O O O O O Hf Hf Hf O O Hf O O O Hf O Hf O Hf O O O O Hf Hf Hf Hf O Hf O O O Hf O O O O O Hf O Hf O O O O Hf O O O O Hf O O O O O Hf O O O O O O O W O O O V O O O O W O O O V V O V O V O V O O O", "tags": "00010110100001111010110111100011010001011100000110011110100001100101011122221121112222111111222122112222111122111222211221212211111221112122221111111111111111111111111111111", "positions_angstrom": [[9.705, 2.914, 5.19], [5.353, 4.503, 6.601], [2.316, 9.972, 5.714], [6.102, 3.718, 10.492], [0.91, 6.389, 7.53], [9.195, 6.216, 11.846], [2.458, 9.912, 11.717], [0.956, 6.766, 5.931], [1.164, 7.473, 11.448], [6.154, 0.969, 7.796], [7.594, 1.298, 5.628], [10.492, 2.656, 8.34], [0.578, 3.699, 7.244], [7.628, 8.837, 9.803], [4.869, 2.741, 10.885], [1.556, 7.264, 9.905], [2.264, 10.104, 10.094], [9.18, 1.547, 5.966], [5.318, 9.92, 9.844], [6.654, 5.392, 6.221], [0.929, 3.681, 11.616], [10.295, 10.062, 11.641], [1.204, 1.643, 8.718], [9.804, 5.04, 17.467], [7.026, 8.923, 14.543], [3.76, 0.056, 12.37], [8.919, 4.619, 11.861], [7.882, 5.614, 7.227], [3.874, 9.891, 6.251], [2.011, 6.292, 8.716], [0.299, 6.294, 12.179], [6.39, 6.322, 9.848], [5.508, 2.968, 6.084], [2.728, 5.702, 11.998], [10.183, 0.298, 5.617], [0.75, 9.684, 6.18], [4.953, 0.424, 5.548], [7.705, 7.266, 9.479], [9.308, 1.839, 7.565], [2.246, 4.426, 11.059], [10.189, 0.151, 10.125], [3.474, 3.443, 11.188], [0.666, 5.363, 5.108], [6.073, 1.426, 6.23], [3.725, 6.947, 6.413], [9.153, 5.271, 6.382], [5.13, 4.514, 8.222], [2.107, 4.861, 9.49], [9.866, 3.453, 11.257], [10.303, 4.247, 5.923], [4.221, 5.457, 5.956], [9.84, 3.328, 9.649], [1.012, 0.093, 9.152], [7.177, 0.648, 11.222], [6.313, 4.773, 9.308], [3.804, 10.355, 7.815], [9.228, 2.166, 11.979], [2.442, 7.147, 5.477], [4.506, 8.368, 6.176], [0.769, 9.697, 7.813], [0.193, 8.203, 5.714], [6.621, 9.688, 10.739], [2.374, 8.33, 12.117], [7.91, 7.113, 7.877], [4.909, 0.551, 8.765], [10.412, 8.5, 11.418], [7.689, 4.542, 8.448], [4.478, 1.822, 9.622], [3.37, 6.848, 8.01], [1.136, 0.129, 12.35], [8.937, 6.639, 10.303], [8.18, 1.046, 12.432], [1.145, 6.775, 24.23], [1.137, 2.773, 22.662], [1.145, 5.298, 22.846], [4.643, 1.521, 24.242], [4.416, 9.198, 18.896], [0.896, 8.374, 20.384], [2.895, 5.625, 24.662], [1.248, 2.771, 20.394], [5.046, 2.633, 14.789], [8.102, 10.186, 18.913], [6.392, 4.184, 23.136], [6.395, 0.373, 24.668], [1.141, 1.518, 24.242], [8.141, 10.552, 22.848], [9.122, 7.73, 18.95], [6.64, 9.251, 21.048], [3.725, 6.426, 20.563], [2.932, 3.877, 21.067], [5.777, 4.4, 14.899], [4.886, 8.124, 20.51], [8.143, 6.774, 24.232], [4.64, 8.022, 22.654], [1.143, 10.553, 22.84], [7.909, 4.604, 17.497], [2.892, 2.815, 24.616], [8.138, 2.774, 22.656], [10.079, 6.697, 20.969], [4.84, 10.05, 16.776], [6.396, 8.064, 24.61], [8.142, 1.523, 24.24], [4.644, 10.549, 22.853], [2.893, 4.183, 23.14], [10.062, 3.919, 20.863], [2.571, 2.21, 13.73], [3.848, 6.345, 17.811], [4.333, 8.348, 16.1], [6.393, 9.436, 23.138], [9.892, 9.439, 23.126], [8.164, 7.281, 20.67], [4.642, 2.752, 20.528], [7.62, 3.481, 15.704], [4.644, 6.769, 24.237], [2.887, 8.067, 24.607], [9.886, 2.819, 24.618], [8.139, 8.024, 22.647], [10.374, 5.529, 19.257], [4.84, 1.151, 19.271], [9.894, 5.629, 24.66], [4.642, 5.298, 22.847], [6.417, 6.454, 14.816], [9.894, 8.07, 24.597], [5.663, 6.998, 16.592], [4.64, 2.77, 22.657], [2.892, 9.435, 23.132], [0.623, 2.036, 18.689], [3.009, 0.367, 17.696], [7.835, 6.757, 16.956], [6.319, 6.967, 19.914], [9.94, 0.579, 18.252], [9.894, 0.375, 24.658], [6.393, 5.623, 24.66], [0.723, 9.778, 19.0], [6.498, 0.903, 16.454], [8.109, 3.211, 20.401], [2.888, 0.372, 24.661], [1.5, 6.846, 19.211], [8.143, 5.302, 22.845], [1.145, 8.024, 22.643], [6.39, 2.815, 24.611], [9.891, 4.186, 23.141], [6.279, 3.882, 21.025], [9.514, 9.27, 21.062], [1.587, 4.372, 19.054], [5.382, 4.893, 12.9], [6.492, 8.809, 17.378], [9.061, 10.223, 12.652], [5.929, 4.978, 16.897], [4.07, 1.436, 13.679], [4.148, 0.248, 15.063], [9.18, 1.308, 16.388], [9.348, 9.24, 16.786], [6.709, 7.788, 13.47], [2.75, 1.37, 20.503], [3.95, 5.432, 14.866], [4.32, 4.049, 19.01], [7.571, 1.383, 13.914], [3.175, 5.469, 19.16], [8.208, 6.968, 12.892], [6.873, 1.368, 20.738], [8.256, 5.233, 19.621], [8.222, 8.346, 17.546], [4.077, 5.92, 13.202], [9.367, 1.313, 20.411], [8.036, 10.645, 20.556], [6.379, 8.756, 12.02], [7.723, 1.69, 15.636], [4.761, 7.433, 13.225], [3.408, 10.678, 19.287], [5.259, 2.077, 12.304], [2.832, 9.183, 20.886], [7.934, 2.862, 18.508]]}, "run_times": ["melt and quench of 2 cells with the learned potential PET-MAD, 64 runs (173 atoms): 3,516 to 6,441 s each on 4 vCPUs (AMD EPYC).", "r²SCAN relaxation, 128 runs (173 atoms): 107 to 1,546 s each on 16 vCPUs (AMD EPYC, Intel Xeon).", "HSE06 single point, 4 runs (173 atoms): 647 to 3,188 s each on 16 vCPUs (AMD EPYC, Intel Xeon)."]}